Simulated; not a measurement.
{"formula": "TaGaAl", "space_group": "Cmcm", "property": "relaxed structure and formation energy", "method": {"name": "r²SCAN", "program": "dft", "known_error": "On alloys and other crystals with few anions or none in our tests, it missed measured formation enthalpies by 0.05 eV per atom and volumes by 1.5% on average. Its competing phases and elements may have used any of our builds. Put on one zero, their energies agreed within 0.13 meV per atom in nine of ten, but about one magnetic run in fifty ended in another state."}, "notes": ["A learned potential took the relaxation's first steps, and DFT finished it. No distortion of lower symmetry was looked for, except any that an order of spins or orbitals brings, so the crystal may be unstable against one.", "The values with spin–orbit coupling rest on a further run, with no atom moved. All the others leave it out.", "The hull is built from a list of measured and predicted phases of these elements, in the same method. Most of those were relaxed by a learned potential and then loosely by DFT, which in a few left the potential's cell as it was.", "In our tests the cohesive energies of 22 transition metals missed by 0.4 eV per atom on average, and a compound carries its elements' errors in proportion.", "The states at the Fermi level are averaged over about 0.1 eV.", "The formation energy is relative to bcc Ta, α-Ga and fcc Al.", "Our list of phases has no other structure of this formula, so none was compared."], "values": {"formation_energy_eV_per_atom": -0.276, "energy_above_hull_meV_per_atom": 66, "cohesive_energy_eV_per_atom": 5.07, "band_gap_eV": 0.0, "states_at_fermi_level_per_eV_per_atom": 0.28, "unenhanced_sommerfeld_coefficient_mJ_per_K2_per_mol_of_atoms": 0.67, "density_g_per_cm3": 9.58, "volume_Å3_per_atom": 16.04, "magnetic_order": "none", "formation_energy_with_spin_orbit_eV_per_atom": -0.276, "band_gap_with_spin_orbit_eV": 0.0, "states_at_fermi_level_with_spin_orbit_per_eV_per_atom": 0.28, "dimensions_of_bonding": 3, "is_polar": false, "nearest_neighbours_Å": {"Al–Al": 2.68, "Ta–Ga": 2.69}, "neighbours": {"Ta": "6 Ga (4 at 2.69 and 2 at 2.90 Å), 4 Al (2 at 2.86 and 2 at 2.90 Å) and 2 Ta at 3.00 Å [cuboctahedron]", "Ga": "6 Ta (4 at 2.69 and 2 at 2.90 Å), 2 Ga at 2.72 Å and 4 Al (2 at 3.00 and 2 at 3.04 Å) [cuboctahedron]", "Al": "4 Al at 2.68 Å, 4 Ta (2 at 2.86 and 2 at 2.90 Å) and 4 Ga (2 at 3.00 and 2 at 3.04 Å) [cuboctahedron]"}, "lowest_mixture_of_other_formulas": [{"formula": "TaGaAl2", "space_group": "I4/mmm", "share_of_atoms": 0.571, "formation_energy_eV_per_atom": -0.349, "structure_is_from": "OQMD"}, {"formula": "Ta3Ga2", "space_group": "P4/mbm", "share_of_atoms": 0.238, "formation_energy_eV_per_atom": -0.364, "structure_is_from": "the Materials Project"}, {"formula": "TaGa2Al", "space_group": "I-4m2", "share_of_atoms": 0.191, "formation_energy_eV_per_atom": -0.292, "structure_is_from": "Alexandria"}], "energy_above_that_mixture_meV_per_atom": 66}, "structure": {"cell": {"a": 3.858, "b": 13.372, "c": 3.731}, "sites": [["Ta", "4c", 0, 0.0881, 0.25], ["Ga", "4c", 0, 0.4259, 0.25], ["Al", "4c", 0, 0.7499, 0.25]], "relaxed_in": "r²SCAN", "before_relaxation": {"source": "a calculated one from the Alexandria database", "space_group": "Cmcm", "cell": {"a": 3.87, "b": 13.482, "c": 3.771}, "sites": [["Ta", "4c", 0, 0.0886, 0.25], ["Ga", "4c", 0, 0.4256, 0.25], ["Al", "4c", 0, 0.7502, 0.25]]}}, "notes_on_the_results": {"notes": ["No lower state came from starting with parallel spins."]}, "run_times": {"relaxation_and_ground_state": ["The learned potential PET-MAD, first guess at the structure, which DFT may not use (6 atoms): 11 s on 4 vCPUs (AMD EPYC).", "r²SCAN single point, 5 runs (6 atoms): from 7 s (336 k-points, light settings) to 15 s (972 k-points) on 4 vCPUs (AMD EPYC), summing to 53 s.", "r²SCAN relaxation (6 atoms, 400 k-points, 6 steps): 15 s on 4 vCPUs (AMD EPYC).", "r²SCAN relaxation (6 atoms, 972 k-points, 5 steps): 11 s on 16 vCPUs (AMD EPYC).", "r²SCAN single point with band energies (6 atoms, 448 k-points, bands at 364 k-points): 7 s on 16 vCPUs (AMD EPYC).", "r²SCAN single point with density of states (6 atoms, 256 k-points, 2,048-point k-mesh for the density of states): 12 s on 4 vCPUs (AMD EPYC).", "r²SCAN+SOC single point with density of states (6 atoms, 256 k-points, 2,048-point k-mesh for the density of states): 17 s on 16 vCPUs (AMD EPYC).", "Together these used 15 vCPU-minutes."]}}